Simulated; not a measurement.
{"formula": "La3Rh4Ga4", "space_group": "C2/m", "property": "electric field gradients and quadrupole couplings", "method": {"name": "r²SCAN", "program": "dft", "known_error": "In our tests on 74 crystals, 83 quadrupole couplings of various elements lay typically 10% from the measured ones, and within 25% four times in five, though small ones can be far off."}, "notes": ["The gradients are for atoms at rest. Vzz is the tensor's principal value of largest size. A coupling is the size of eQVzz/h, for the isotope's tabulated quadrupole moment Q (Stone, IAEA, INDC(NDS)-0833, 2021). A site's number counts its element's sites in the structure's order."], "caution": "Some of these results are doubtful; see the notes after them.", "values": {"sites": {"La1": {"Vzz_1e21_V_per_m2": -7.27, "asymmetry": 0.97, "isotope": "139La", "quadrupole_coupling_size_MHz": 36.2, "highest_NQR_line_MHz": 6.97}, "La2": {"Vzz_1e21_V_per_m2": 4.16, "asymmetry": 0.72, "isotope": "139La", "quadrupole_coupling_size_MHz": 20.7, "highest_NQR_line_MHz": 4.19}, "Rh1": {"Vzz_1e21_V_per_m2": 9.46, "asymmetry": 0.13}, "Rh2": {"Vzz_1e21_V_per_m2": 12.2, "asymmetry": 0.27}, "Ga1": {"Vzz_1e21_V_per_m2": -3.32, "asymmetry": 0.18, "Vzz_axis": "towards a neighbouring Rh", "isotope": "69Ga", "quadrupole_coupling_size_MHz": 13.7, "highest_NQR_line_MHz": 6.9}, "Ga2": {"Vzz_1e21_V_per_m2": 9.43, "asymmetry": 0.56, "Vzz_axis": "along b", "isotope": "69Ga", "quadrupole_coupling_size_MHz": 39.0, "highest_NQR_line_MHz": 20.5}}}, "structure": {"cell": {"a": 25.068, "b": 4.235, "c": 4.385, "beta": 99.31}, "sites": [["La", "2a", 0, 0, 0], ["La", "4i", 0.1514, 0, 0.6604], ["Rh", "4i", 0.2508, 0, 0.2507], ["Rh", "4i", 0.4017, 0, 0.9086], ["Ga", "4i", 0.2997, 0, 0.7958], ["Ga", "4i", 0.448, 0, 0.4515]], "relaxed_in": "r²SCAN", "starting_structure": "a calculated one from the Alexandria database"}, "ground_state": {"method": "r²SCAN", "program": "dft", "energy_above_hull_meV_per_atom": 45, "magnetic_order": "none"}, "notes_on_the_results": {"notes": ["By Löwdin's projections, Ga1's p orbital along the axis of Vzz holds 0.81 electrons, and the two across it 0.72 each on average; Ga2's p orbital along the axis of Vzz holds 0.68 electrons, and the two across it 0.78 each on average. These counts move charge from anions to cations, so they compare only between sites with like neighbours, and to about 0.03 electron. In our tests an imbalance of under 0.2 electron followed the gradient poorly.", "At La1, La2, Rh1 and Rh2, a coarser mesh of k-points may change the gradient by up to a quarter, or by 0.04 × 10²¹ V/m² where it is small.", "Where the asymmetry is near 1, Vzz's sign and axis say little."]}, "run_times": {"this_property": ["r²SCAN single point with electric field gradients, 2 runs (11 atoms): 19 s (880 k-points) and 23 s (400 k-points) on 16 vCPUs.", "r²SCAN single point (11 atoms, 400 k-points): 36 s on 16 vCPUs (Intel Xeon).", "Together these used 21 vCPU-minutes."]}}